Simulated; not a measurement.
{"material": "P6₃/mmc CrSb(10-10) on Pm-3m Ti₃InN(100)", "family": "joints between two conductors", "design": {"substrate": "Ti3InN", "film": "CrSb", "fit": 1}, "method": "Our DFT code. r²SCAN+rVV10 with PAW at 480 eV and a dipole correction, on two stoichiometric slabs that meet at one interface, in vacuum. Each slab is about 12 Å thick. The learned potential PET-MAD, with D3, thins the strained film, relaxes each slab's far face, and searches the placings of a few stored endings. It moves a magnetic metal, and some other magnets, only as a whole, and those thin as a usual metal does. For up to three pairs of endings, DFT then relaxes up to 6 Å on each side of the interface, with the rest of the film rigid, and the same atoms of each slab alone. The values are those of the pair with the highest work of separation less the cost of its two cuts, which is the potential's less what the bare slabs gain in DFT. The crystals were relaxed once beforehand in VASP's r²SCAN+rVV10, and PET-MAD ranked their faces.", "check_against_measurements": {"summary": "The works were compared with published values for 30 pairs. The 6 pairs of solid elements, whose values rest on estimated surface energies, were 0.27 J/m² off (root mean square), but the 24 of a metal on a carbide, nitride or boride, mostly measured as liquid drops and then raised by 28% (the median by which the solid metals' calculated surface energies exceed their liquids' measured surface tensions), were 1.3 J/m² too high on average, and their differences hardly beat predicting none (1.15 against 1.26 J/m²). The work functions of 41 faces, nearly all of elements, were 0.31 eV off, and 0.11 eV too low on average. Works between other compounds, and the distance, are unchecked. About a fifth of the library was added after this comparison: most of its magnets, ordered alloys and semimetals, every crystal of over 24 atoms, and those with Pr, Nd or a noble gas.", "properties": {"work of separation": {"bar": "missed, with an error in a change of 1.18 J/m², against a bar of 0.45 and 1.44 for predicting no change", "least_change_taken_as_resolved": "1.45 J/m²"}, "contact potential": {"bar": "missed, with an error in a change of 0.41 eV, against a bar of 0.30 and 0.82 for predicting no change", "least_change_taken_as_resolved": "0.45 eV"}}}, "no_result": "The electrons did not reach self-consistency.", "run_times": ["structure search with the learned potential PET-MAD and D3 (108 atoms): 152 s on 16 vCPUs (AMD EPYC).", "r²SCAN+rVV10 relaxation of a slab in our DFT code, with no result: 11,611 s on 16 vCPUs (AMD EPYC).", "r²SCAN+rVV10 relaxation of a slab in our DFT code, 5 runs (48 to 108 atoms): 54 to 3,990 s each on 16 vCPUs (AMD EPYC).", "r²SCAN+rVV10 single point of a slab in our DFT code, 3 runs (48 to 60 atoms): 33 to 41 s each on 16 vCPUs (AMD EPYC, Intel Xeon).", "r²SCAN+rVV10 single point of a slab in our DFT code (108 atoms): 833 s on 60 vCPUs (Intel Xeon)."]}